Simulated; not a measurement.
{"formula": "CuWO3F2", "space_group": "P2_1/m", "property": "pair of antisites", "of": {"defect": "Cu and W on each other's sites", "charge": 0}, "method": {"name": "r²SCAN supercell, relaxed in a fixed cell", "program": "dft", "known_error": "It wasn't checked against measurement; in our tests larger cells changed it by up to 0.52 eV, and may change it by more where the two atoms aren't neighbours or leave their sites."}, "notes": ["Two nearby atoms of unlike elements, from among Cu and W, were exchanged in an antiferromagnetic supercell of 84 atoms that repeats every 10.3 Å, and all atoms were relaxed in the fixed cell.", "Only the neutral defect was calculated, though in a crystal with a gap a charged one may cost less.", "The values leave out spin–orbit coupling.", "The remaining notes are on the crystal's structure and ground state.", "r²SCAN can choose the wrong magnetic order, or give one to a crystal that really has none."], "caution": "Some of these results are doubtful; see the notes after them.", "values": {"energy_to_exchange_two_nearby_atoms_eV": 5.93}, "structure": {"cell": {"a": 3.689, "b": 9.606, "c": 5.218, "beta": 106.07}, "sites": [["Cu", "2a", 0, 0, 0], ["W", "2e", 0.2139, 0.25, 0.5307], ["O", "2e", 0.7445, 0.25, 0.6149], ["O", "4f", 0.1244, 0.1094, 0.3082], ["F", "4f", 0.3418, 0.1104, 0.8561]], "relaxed_in": "r²SCAN", "starting_structure": "a calculated one from the Materials Project"}, "ground_state": {"method": "r²SCAN", "program": "dft", "energy_above_hull_meV_per_atom": 0, "magnetic_order": "antiferromagnetic"}, "notes_on_the_results": {"notes": ["Those differ slightly, which adds to the error of any difference between the runs, and can by itself fail a check.", "The cheapest pair is Cu–W (3.58 Å), whose exchange takes 5.93 eV.", "The mean distance to the atoms that were nearest to each site goes from 1.91 to 1.91 Å with W on Cu's site (2 O and 2 F, which end at 1.70 to 1.99 Å) and from 1.82 to 1.97 Å with Cu on W's site (4 O, which end at 1.85 to 2.19 Å). The distances that shorten by 0.4 Å or more, to under 3.6 Å, are 2 F–W from 2.56 to 2.04 Å, 1 Cu–F from 2.56 to 2.10 Å, 1 Cu–Cu from 4.03 to 3.57 Å, 2 F–O from 3.17 to 2.64 Å, 1 F–F from 3.69 to 3.06 Å and 1 F–F from 3.69 to 3.27 Å. One F atom moves by 0.6 Å.", "The exchanged atoms' moments: Cu −0.7 μB, against −0.7 on its own site. Each is counted in a sphere whose size follows the atom's shortest bond, so part of a change can come from that. It has a net moment of 2.00 μB. The crystal's gap in r²SCAN is 1.91 eV, and the swap leaves 9.0 electrons in it, about 0.6 eV above the valence band (from 0.4 to 1.2 eV in this cell). Its empty levels lie down to about 0.3 eV under the conduction band, and further filled levels lie up to about 0.3 eV above the valence band.", "A learned potential (PET-OMat) finds the crystal itself ready to distort, which may be its own error, so DFT started from the undistorted crystal. Other minima weren't looked for, and one may be lower. Also relaxed: Cu–W (4.03 Å), 1.32 eV higher; Cu–W (3.67 Å), 1.46 eV higher.", "The remaining notes are on the crystal's structure and ground state.", "Without a U, the gap in r²SCAN of a compound with moments on an open d shell can be several times too narrow."]}, "run_times": {"this_property": ["The learned potential PET-OMat, relaxations of a supercell with an antisite pair (84 atoms, 3 defect positions): 91 s on 16 vCPUs (Intel Xeon).", "r²SCAN relaxation in a fixed cell, with its SCF unconverged (84 atoms, 8 k-points, spin-polarised): 15 min on 16 vCPUs (Intel Xeon).", "r²SCAN relaxation in a fixed cell (84 atoms, 8 k-points, spin-polarised, 14 steps): 89 min on 32 vCPUs (AMD EPYC).", "r²SCAN single point, 13 runs (spin-polarised): from 15 s (28 atoms, 54 k-points) to 3.0 min (84 atoms, 18 k-points) on 16 vCPUs (AMD EPYC), summing to 15 min.", "r²SCAN single point (28 atoms, 24 k-points, spin-polarised): 25 s on 4 vCPUs (AMD EPYC).", "r²SCAN relaxation in a fixed cell, 5 runs (84 atoms, 8 k-points, spin-polarised): from 94 s (6 steps) to 9.6 min (30 steps) on 16 vCPUs (AMD EPYC), summing to 23 min.", "Together these used 62 vCPU-hours.", "Its runs, timed or not, include those on the perfect crystal."]}}